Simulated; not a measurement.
{"formula": "CsNO2", "space_group": "P3_121", "property": "dielectric response", "method": {"name": "r²SCAN perturbation theory, at 0 K", "program": "dft", "known_error": "In our tests against measurements, in r²SCAN, electronic permittivities of main-group and closed-shell compounds were typically 4% too high (65 crystals), and static ones under 20 were 4% off (85, mostly measured at room temperature)."}, "notes": ["The indices and the reflectance, at normal incidence, hold well below the gap and above the vibrations, and the polarisability is by Clausius and Mossotti's relation. A single permittivity is a mean over directions, and the single index and the reflectance follow from the mean electronic permittivity. The principal indices are listed lowest first, and the birefringence is their spread.", "Tensors have x along a and y in the plane of a and b, and a Born tensor is that of the atom at its site's listed position, with a row for each direction of the field.", "The listed frequencies are harmonic, at Γ and transverse, with each degenerate set given once. Stability away from Γ wasn't calculated.", "The static permittivity is for a cell that keeps its shape, so it leaves out any part from a piezoelectric strain.", "The remaining notes are on the crystal's structure and ground state.", "The gap in r²SCAN is typically 20 to 30% too narrow, by our tests."], "values": {"static_permittivity": 6.35, "electronic_permittivity": 2.43, "ionic_permittivity": 3.92, "refractive_index": 1.56, "principal_refractive_indices": [1.537, 1.537, 1.606], "birefringence": 0.069, "reflectance_below_the_gap": 0.048, "electronic_polarisability_Å3_per_formula_unit": 6.19, "static_permittivity_tensor": [[6.11, 0, 0], [0, 6.11, 0], [0, 0, 6.84]], "electronic_permittivity_tensor": [[2.36, 0, 0], [0, 2.36, 0], [0, 0, 2.58]], "born_charges_e": [{"site": "Cs", "mean": 1.32, "tensor": [[1.27, 0, 0], [0, 1.36, 0.06], [0, -0.06, 1.32]]}, {"site": "N", "mean": 0.89, "tensor": [[0.17, 0, 0], [0, 0.58, 1.3], [0, 1.35, 1.93]]}, {"site": "O", "mean": -1.11, "tensor": [[-0.74, -0.46, 0.53], [-0.01, -0.95, 0.32], [0.18, 0.97, -1.63]]}], "infrared_active_frequencies_cm-1": [37, 45, 53, 63, 69, 90, 96, 105, 126, 134, 144, 177, 188, 823, 1246, 1274, 1349], "permittivity_that_each_adds": [0.0, 0.46, 0.1, 0.0, 0.21, 1.29, 1.09, 0.14, 0.38, 0.0, 0.01, 0.09, 0.01, 0.0, 0.11, 0.04, 0.0], "other_optical_frequencies_cm-1": [61, 84, 127, 823, 1351], "highest_polar_longitudinal_frequency_cm-1": 1350}, "structure": {"cell": {"a": 5.934, "c": 7.889}, "sites": [["Cs", "3a", 0.303, 0, "1/3"], ["N", "3b", 0.3166, 0, "5/6"], ["O", "6c", 0.1087, 0.4847, 0.0524]], "relaxed_in": "r²SCAN", "starting_structure": "a calculated one from the Materials Project"}, "ground_state": {"method": "r²SCAN", "program": "dft", "energy_above_hull_meV_per_atom": 0, "magnetic_order": "none"}, "notes_on_the_results": {"notes": ["Of the 3.92 that the ions add to the mean permittivity, 1.29 comes from the vibration at 90 cm⁻¹ (kinetic energy 55% O, 25% N and 20% Cs), 1.09 from that at 96 cm⁻¹ (62% O, 24% Cs and 15% N) and 0.46 from that at 45 cm⁻¹ (61% O and 29% Cs). The polar vibrations' mean frequency, weighted by what each adds and taken over inverse squares, is 79 cm⁻¹.", "The lowest optical vibration's kinetic energy is 66% Cs and 31% O, and the highest one's 52% N and 48% O."]}, "run_times": {"this_property": ["r²SCAN DFPT Γ-point phonons, permittivity and Born charges with their ground state (12 atoms, 100 k-points, further k-points of its own for the field's response): 17 s on 16 vCPUs (AMD EPYC)."]}}